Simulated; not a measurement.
{"formula": "Sr2Pt4Ga3Sn", "space_group": "P-4m2", "property": "optical response and colour of a metal", "method": {"name": "r²SCAN", "program": "dft", "known_error": "In our tests on 21 metals, its reflectance near 633 nm missed the measured one by 4 percentage points in the median, but by 19 to 28 in copper, TiN and AuAl₂, and in an earlier test by 38 in VN."}, "notes": ["The spectrum is that of independent particles, without local fields or spin–orbit coupling. The free electrons' damping isn't calculated, but taken as 0.1 eV. The transitions between bands are smeared by 0.1 eV, and their lifetimes, which would smooth peaks and dips, are left out.", "A reflectance is a flat surface's at normal incidence, and the colour is that of its mirror reflection in daylight. They and ε are means over polarisations. The film is free-standing and has that mean ε, and the sunlight is AM1.5G. The sphere is far smaller than the wavelength, and a value for a range is a mean over photon energy.", "The lowest plasmon is taken as the first energy at which ε₁ rises through zero with an ε₂ under 2, or under 5 if that zero is sharp. The strongest peak of energy loss can lie far higher. Over 8 eV ε₁ often grazes zero, so the plasmon can be many eV wide, and another zero could have counted. Its energy hasn't been tested against measurement."], "structure": {"cell": {"a": 4.48, "c": 10.264}, "sites": [["Sr", "2g", 0, 0.5, 0.2389], ["Pt", "1a", 0, 0, 0], ["Pt", "1b", 0.5, 0.5, 0], ["Pt", "2g", 0, 0.5, 0.6376], ["Ga", "1c", 0.5, 0.5, 0.5], ["Ga", "2g", 0, 0.5, 0.882], ["Sn", "1d", 0, 0, 0.5]], "relaxed_in": "r²SCAN", "starting_structure": "a calculated one from the Alexandria database"}, "values": {"unscreened_plasma_energy_of_free_electrons_eV": 4.44, "least_unscreened_plasma_energy_over_polarisations_eV": 2.83, "polarisation_of_plasmon_and_onset": "across c", "lowest_plasmon_eV": 12.75, "interband_onset_eV": null, "reflectance_percent": {"450 nm": 55, "550 nm": 64, "633 nm": 65, "650 nm": 64}, "permittivity_at_633_nm": {"ε1": -10, "ε2": 16}, "interband_ε2": {"0.5 eV": 96, "0.75 eV": 48, "1 eV": 37, "1.25 eV": 30, "1.5 eV": 20, "2 eV": 15, "3 eV": 6.6, "5 eV": 5.4}, "plasmonic_quality_−ε1/ε2_at_633_nm": 0.63, "colour_CIELAB": {"L*": 84, "a*": -2, "b*": 8, "C*": 9}, "sunlight_absorbed_by_an_opaque_piece_percent": 33, "daylight_through_a_10_nm_film_percent": 32, "width_of_hyperbolic_range_eV": 0.0, "absorption_of_a_small_sphere_in_water_um2_per_um3": {"400 to 700 nm": 28, "700 to 1350 nm": 4.8}, "mean_interband_ε2_from_800_to_2500_nm": 41}, "ground_state": {"method": "r²SCAN", "program": "dft", "energy_above_hull_meV_per_atom": 11, "magnetic_order": "none"}, "notes_on_the_results": {"notes": ["The free electrons' plasma energy is 4.44 eV (5.1 across c and 2.8 along c). The plasmon is given for light polarised across c, where the crystal conducts best. That polarisation's ε₁ first rises through zero at 4.41 eV, but with an ε₂ of 4.2 that is too damped to count as a plasmon. With such a loss a zero counts only if its width is under a fifth of its energy, and this one's width is 2.18 eV. The lowest zero that is sharp, or has little loss, is the plasmon at 12.75 eV.", "Up to 8 eV, the mean ε₂ of the transitions between bands has a local peak of 6.2 at 6.1 eV. For light polarised across c, the ε₂ of the transitions between bands is already over 1 at 0.3 eV, the lowest energy that is looked at, so no onset is given. A clear window, in which it stays under 1 just above the plasmon, is looked for only where the plasmon lies under 5 eV.", "At 633 nm, depending on the polarisation, it reflects 62% across c and 71% along c, a contrast of 9 points.", "Between 0.5 and 5 eV, a small sphere of it in water absorbs with its most prominent peak at 4.00 eV, where its cross-section for each volume is 70 μm² per μm³ and ε is −1.6 + 4.9i for the polarisation that absorbs most. The sphere's plasmon needs ε₁ near −3.5 and a small ε₂.", "From 3.99 eV to 4.40 eV, ε₁ is negative for one polarisation and positive for another, and that is the widest of several such stretches. But to count as hyperbolic it has to be larger in size than ε₂ in both, and no such range is 0.05 eV wide. Within that stretch it comes nearest at 4.15 eV, where ε is −0.98 + 4.5i across c and 0.96 + 4.1i along c."]}, "run_times": {"this_property": ["r²SCAN single point with independent-particle optics (10 atoms, 294 k-points, 147-point k-mesh for the optics, 166 bands, k·p interpolation between the k-points): 1.9 min on 4 vCPUs (AMD EPYC)."]}}